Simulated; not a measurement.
{"fragment": "CHCHCCHC", "formula": "C5H3", "face": "Ni(111)", "about": "Part of a network of reactions for the thermal atomic layer deposition of Ni on itself. The slab was cut from the crystal at rev-vdW-DF2's lattice (a = 3.497 Å), and is 6.1 Å thick, with its lowest 50% of atoms held. It's a magnet in rev-vdW-DF2, with up to 0.7 μB on an atom, and the learned potentials that proposed its structures take no spin. In rev-vdW-DF2's tests of this slab with Cl, CO and an adatom, a finer k-mesh than the energies' moved an energy of adsorption by up to 0.01 eV (0.8%), a wider cell (where the site was the same) by 0.007 eV (0.4%), and more held layers by 0.01 eV (0.6%), where the percentages are of those energies' mean size. r²SCAN+rVV10 makes the clean slab a stronger magnet than rev-vdW-DF2 does (0.81 μB an atom against 0.65), and can stand apart on it: counted from CH₄ and H₂, it puts a C atom 0.48 eV higher, against at most 0.13 on the pure metals without spin.", "method": "Plane-wave PAW DFT. rev-vdW-DF2 made the structures and vibrations, from starts that learned potentials proposed, and r²SCAN+rVV10, optB88-vdW and RPBE are single points on those structures. optB88-vdW is close kin to rev-vdW-DF2, so their agreement shows little, and RPBE has no dispersion, so it binds large fragments too weakly. A star marks what is adsorbed. Each fragment is alone in its cell on a clean face, where a film that grows is crowded and rough. Energies are electronic, with no zero-point energy unless they say so. The slab is Ni64, with its lowest 32 atoms held, in a cell of 0.85 nm² by 22.5 Å, with a dipole correction. Its k-mesh is 2×2 shifted for structures and 3×3 shifted for energies, which are extrapolated from a Gaussian smearing of 0.2 eV. Each energy had a search for lower electronic states. rev-vdW-DF2's also tested for a magnet, and the other methods have spin only where it found one. Free molecules and solids were relaxed in rev-vdW-DF2 too, in cells and meshes of their own, and each method has one cutoff for them and the slab. Atoms count as bonded within 1.22 times the sum of their covalent radii plus 0.1 Å, and hollows of different stacking aren't told apart. Wavenumbers are with the slab held still, so by the reduced mass the stretch of a bond to one of its atoms is too low, by up to about half where that atom is much the lighter.", "search": "The learned potential PET-MAD relaxed 112 starts, which were made by docking it at random sites. It then tried 96 changes to the lowest. Another learned potential relaxed 144 more starts. DFT relaxed 2 of the proposed structures.", "known_errors": ["Against 9 binding energies of H, O and small molecules on Ru, Rh and Ir, derived from measurements, the mean absolute error was 0.33 eV (29% of the mean size) in rev-vdW-DF2, 0.49 (43%) in r²SCAN+rVV10, 0.33 (29%) in optB88-vdW and 0.29 (25%) in RPBE. In rev-vdW-DF2, all of them were too strong. RPBE's error is mostly that of NH₃ and two alkanes, which it binds too weakly or not at all. In rev-vdW-DF2, 7 differences between them of over 0.2 eV (0.61 on average) were 25% off, and 100% had the right sign. So rev-vdW-DF2 missed our pass mark (0.2 eV and 25%, with differences under 50% off and 85% right in sign). Trends between faces are barely tested. No measured case had a halogen, a precursor or a large ligand, or was on Mo or a compound.", "A random 75 early fragments were searched again, about three times as hard and from another seed. In rev-vdW-DF2 that found a state over 0.1 eV lower (3% of a mean formation energy) in 6 of them, by at most 0.8 eV. The larger ones among them had had about 50 to 65 starts on PET-MAD, where later ones have 112."], "first_starts_that_became_something_else_on_PET-MAD": {"CHCCCHC* + H*": 5, "cyclo[CCHCCHCH]*": 5, "CHCHCCCH*": 2, "CHCHC(C)CH*": 1, "others": 2}, "formation_energy_eV": {"reaction": "5 CH4(g) → CHCHCCHC* + 8.5 H2(g)", "rev-vdW-DF2": 5.66, "r²SCAN+rVV10": 6.33, "optB88-vdW": 5.79, "RPBE": 7.59, "range": "1.93 eV, 30% of their mean size (0.67 eV without RPBE)", "signs": "agree"}, "in_rev-vdW-DF2": {"bonded": "C to 3 Ni (×3); C to 1 Ni (×2)", "bonds_to_the_slab_Å": {"C1–Ni(s)": [1.83, 1.83, 1.94], "C2–Ni(s)": [2.09], "C4–Ni(s)": [1.9, 2.17, 2.24], "C5–Ni(s)": [2.1], "C7–Ni(s)": [1.9, 2.06, 2.11]}, "own_bonds_Å": {"C1–C2": 1.42, "C2–H3": 1.1, "C2–C4": 1.44, "C4–C5": 1.44, "C5–H6": 1.1, "C5–C7": 1.42, "C7–H8": 1.11}, "bader_charge_e": -1.03, "bader_charges_e": {"C1": -0.43, "C2": -0.07, "H3": 0.06, "C4": -0.25, "C5": -0.07, "H6": 0.04, "C7": -0.36, "H8": 0.05}, "work_function_eV": {"clean": 5.33, "with_it": 4.68}, "d_band_centre_of_the_bonded_atoms_when_clean_eV": -1.46, "moment_of_the_cell_μB": {"clean": 41.45, "with_it": 38.56}, "largest_move_of_a_slab_atom_Å": 0.14, "wavenumbers_cm-1": "198 224 248 306 377 397 430 456 493 557 589 682 811 866 987 1109 1126 1180 1196 1303 1345 2845 2967 2988", "poses_and_their_eV_above_it_on_the_structures_mesh": [["C to 3 Ni (×3); C to 1 Ni (×2)", 0.0], ["C to 3 Ni (×3); C to 1 Ni (×2)", 0.13]], "structure_Å": "C1 0.00 0.00 1.21; C2 -1.12 0.27 2.03; H3 -1.07 0.93 2.91; C4 -2.39 -0.21 1.53; C5 -3.64 0.22 2.09; H6 -3.63 0.84 2.99; C7 -4.89 -0.10 1.48; H8 -5.78 0.18 2.09; Ni(s) -1.26 0.88 0.03; Ni(s) 0.05 -1.40 0.03; Ni(s) 1.26 0.78 0.13; Ni(s) -3.72 0.88 0.09; Ni(s) -2.44 -1.39 0.05; Ni(s) -6.18 0.79 0.06; Ni(s) -4.96 -1.38 0.08"}, "run_times": ["a search for a fragment's poses with the learned potential PET-MAD (72 atoms): 606 s on 16 vCPUs (AMD EPYC).", "relaxations with a learned potential, and not DFT (72 atoms): 16 s on one shared H100.", "rev-vdW-DF2 relaxation of a slab, 3 runs (64 to 72 atoms): 78 to 160 s each on 16 vCPUs (AMD EPYC).", "rev-vdW-DF2 single point on a slab, with a search for lower electronic states, 3 runs (64 to 72 atoms): 145 to 168 s each on 16 vCPUs (AMD EPYC, Intel Xeon).", "r²SCAN+rVV10 single point on a slab, with a search for lower electronic states, 2 runs (64 to 72 atoms): 484 to 550 s each on 16 vCPUs (Intel Xeon).", "optB88-vdW single point on a slab, with a search for lower electronic states, 2 runs (64 to 72 atoms): 158 to 175 s each on 16 vCPUs (AMD EPYC, Intel Xeon).", "RPBE single point on a slab, with a search for lower electronic states, 2 runs (64 to 72 atoms): 157 to 316 s each on 16 vCPUs (AMD EPYC, Intel Xeon).", "rev-vdW-DF2 force constants of an adsorbate by finite differences in the DFT code, 2 runs (72 atoms): 515 to 545 s each on 16 vCPUs (AMD EPYC, Intel Xeon)."]}